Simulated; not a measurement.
{"formula": "Ba3SiO5", "space_group": "I4/mcm", "property": "surface energy and band edges", "of": {"face": "(1 0 1)", "termination": "half a plane of O, with O at 0.22 Å and Ba at 1.12 Å beneath it as cut"}, "method": {"name": "r²SCAN on a slab, with HSE06 for the band edges that are marked so", "program": "dft", "known_error": "In our tests on ten faces, ionisation energies were on average 0.4 eV off in HSE06 and 0.8 in r²SCAN, and up to 1.1 and 1.7 too low (MgO), and seven faces' affinities 0.3 and 0.4 eV off on average, and up to 0.9 and 1.2; the surface energy is untested."}, "notes": ["The band edges are the crystal's own, and leave out the face's states in the gap.", "The cut leaves half of one plane on each side, and a face that ends in a whole plane can have very different values.", "The cut breaks 26.5 Ba–O (2.67 to 3.04 Å) bonds per nm², for the two new faces together.", "The slab is bare and stoichiometric. A learned potential (PET-OMat) chose its cut and starting positions, from which r²SCAN relaxed it, with its middle held. A reconstruction may have been missed.", "The remaining notes are on the crystal's structure and ground state.", "The gap in r²SCAN is typically 20 to 30% too narrow, by our tests."], "values": {"surface_energy_J_per_m2": 0.79, "ionisation_energy_eV": 4.37, "electron_affinity_eV": 0.36, "ionisation_energy_hse06_eV": 5.06, "electron_affinity_hse06_eV": 0.05, "gap_at_face_eV": 2.98, "filled_surface_states_above_valence_top_eV": 0.1, "empty_surface_states_below_conduction_bottom_eV": 0.93, "tensile_surface_stress_averaged_over_directions_N_per_m": 0.4, "outer_atoms_move_out_from_slab_middle_A": {"O": -0.36}}, "structure": {"cell": {"a": 7.299, "c": 11.274}, "sites": [["Ba", "4a", 0, 0, 0.25], ["Ba", "8h", 0.1825, 0.6825, 0], ["Si", "4b", 0, 0.5, 0.25], ["O", "4c", 0, 0, 0], ["O", "16l", 0.1272, 0.6272, 0.3373]], "relaxed_in": "r²SCAN", "starting_structure": "a measured one from the Crystallography Open Database", "slab": {"atoms": 108, "thickness_A": 18.4, "surface_cell": {"a": 7.64, "b": 12.84, "gamma": 93.0}}}, "ground_state": {"method": "r²SCAN", "program": "dft", "energy_above_hull_meV_per_atom": 0, "magnetic_order": "none"}, "run_times": {"this_property": ["The learned potential PET-OMat, first guess at the structure, which DFT may not use (18 atoms): 8 s on 4 vCPUs (Intel Xeon).", "The learned potential PET-OMat, screening and relaxations of candidate slabs, 3 runs (at most 128 atoms): from 1.9 min (1 face) to 9.5 min (12 faces) on 16 vCPUs, summing to 14 min.", "r²SCAN relaxation in a fixed cell, 6 runs (6 k-points, cell with vacuum): from 91 s (54 atoms, 6 steps) to 10 min (90 atoms, 9 steps) on 16 vCPUs (AMD EPYC), summing to 31 min.", "r²SCAN single point, 9 runs: from 7 s (36 atoms, 24 k-points) to 71 s (108 atoms, 6 k-points, cell with vacuum) on 16 vCPUs, summing to 5.9 min.", "r²SCAN single point, 3 runs: from 14 s (18 atoms, 42 k-points) to 36 s (54 atoms, 4 k-points, cell with vacuum) on 4 vCPUs, summing to 72 s.", "r²SCAN single point with band energies, 3 runs (6 k-points, cell with vacuum): from 2.2 min (90 atoms, bands at 17 k-points) to 5.2 min (108 atoms, bands at 17 k-points) on 16 vCPUs (AMD EPYC), summing to 9.7 min.", "r²SCAN single point with band energies, 2 runs (18 atoms, bands at 1 k-point): 3 s (16 k-points) and 3 s (3×3×3 k-mesh) on 4 vCPUs (AMD EPYC).", "HSE06 single point with band energies (18 atoms, 16 k-points, bands at 1 k-point): 29 s on 16 vCPUs (Intel Xeon).", "HSE06 single point, 2 runs (54 atoms, 4 k-points, cell with vacuum): 11 min to 1.8 h each on 16 vCPUs.", "HSE06 single point (72 atoms, 2 k-points, cell with vacuum): 24 min on 32 vCPUs (Intel Xeon).", "Together these used 60 vCPU-hours.", "These runs were for 3 cuts of its faces together."]}}